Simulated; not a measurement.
{"formula": "TiFeAs", "space_group": "P-62m", "property": "Raman spectrum", "method": {"name": "harmonic modes at Γ, from force constants by displacements in r²SCAN", "program": "The DFT code, with our own scripts for the modes and their symmetries", "known_error": "In our tests on 8 metals, half of 23 measured Raman lines were met within 2.1%, but three were 13 to 15% off."}, "notes": ["Only a few kinds of bond are examined in naming a mode's motion, so it may also stretch others.", "The lines' areas aren't calculated.", "The magnetic order has less symmetry than the atoms, and the modes are averaged over its domains, so any splitting that it causes is left out.", "Scattering by magnons is left out.", "The k-points can move a metal's low modes far: in our tests a denser mesh raised one by half in one metal, and made a large imaginary one real in another.", "The remaining notes are on the crystal's structure and ground state.", "r²SCAN puts the magnetic metals Cr, Fe and Co too low in energy beside many of their compounds, so one that has been made can seem unstable, most of all where that element is among its competing phases.", "r²SCAN can give a metal moments that are too large, or that the real one lacks, and can choose the wrong order."], "caution": "Some of these results are doubtful; see the notes after them.", "values": {"lines_allowed_by_symmetry": 10, "strongest_line_cm-1": null, "strongest_line_percent_of_area": null, "strongest_line_efficiency_1e-9_per_cm_per_sr": null, "total_efficiency_1e-9_per_cm_per_sr": null, "lines": [{"frequency_cm-1": 143, "symmetry": "E′", "kinetic_energy_and_motion": "As 53%, Fe 26%, Ti 21%"}, {"frequency_cm-1": 159, "symmetry": "E″", "kinetic_energy_and_motion": "Fe 100%; stretches Fe–As"}, {"frequency_cm-1": 163, "symmetry": "E′", "kinetic_energy_and_motion": "As 53%, Fe 25%, Ti 22%"}, {"frequency_cm-1": 224, "symmetry": "E″", "kinetic_energy_and_motion": "Ti 100%"}, {"frequency_cm-1": 225, "symmetry": "A1′", "kinetic_energy_and_motion": "Ti 99%"}, {"frequency_cm-1": 229, "symmetry": "E′", "kinetic_energy_and_motion": "Ti 53%, Fe 43%"}, {"frequency_cm-1": 274, "symmetry": "A1′", "kinetic_energy_and_motion": "Fe 99%; stretches Fe–As"}, {"frequency_cm-1": 277, "symmetry": "E′", "kinetic_energy_and_motion": "As 61%, Fe 21%, Ti 17%; stretches Fe–As"}, {"frequency_cm-1": 285, "symmetry": "E′", "kinetic_energy_and_motion": "Ti 48%, As 44%"}, {"frequency_cm-1": 304, "symmetry": "E′", "kinetic_energy_and_motion": "Fe 45%, As 43%; stretches Fe–As"}], "optical_modes_by_where_symmetry_allows_them": {"Raman": "2A1′ + 2E″", "infrared": "3A2″", "Raman and infrared": "6E′", "neither Raman nor infrared": "A1″ + 2A2′"}}, "structure": {"cell": {"a": 6.434, "c": 3.492}, "sites": [["Ti", "3f", 0.4066, 0, 0], ["Fe", "3g", 0.7438, 0, 0.5], ["As", "1a", 0, 0, 0], ["As", "2d", "1/3", "2/3", 0.5]], "relaxed_in": "r²SCAN", "starting_structure": "a calculated one from the Materials Project"}, "ground_state": {"method": "r²SCAN", "program": "dft", "energy_above_hull_meV_per_atom": 28, "magnetic_order": "antiferromagnetic"}, "notes_on_the_results": {"notes": ["In r²SCAN the crystal has no gap, so any laser would be in resonance.", "A separate calculation of its harmonic spectrum, by frozen waves, found no imaginary mode at its own wavevectors.", "The remaining notes are on the crystal's structure and ground state.", "A non-collinear magnetic order, of which none was calculated, is likely to be lower.", "In its magnetic order, a distortion shifts atoms by up to 0.02 Å, which is averaged out in the structure that is given."]}, "run_times": {"this_property": ["r²SCAN finite-difference Γ-point phonons with their ground state (18 atoms, 360 k-points, spin-polarised): 99 min on 16 vCPUs (Intel Xeon)."]}}